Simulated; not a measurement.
{"formula": "ScHf2Ni9", "space_group": "R-3m", "property": "magnetic ground state among collinear orders", "method": {"name": "r²SCAN", "program": "dft", "known_error": "On metals of V to Ni other than oxides and halides in our tests, it told rightly whether a magnet has a net moment or is an antiferromagnet in 82 of 96, made strong magnets' net moments 14% too large on average, and gave moments to 13 of 22 that have no magnetic order. Its competing phases and elements may have used any of our builds. Put on one zero, their energies agreed within 0.13 meV per atom in nine of ten, but about one magnetic run in fifty ended in another state."}, "notes": ["The moments are spins alone, and a site's is that within a sphere whose radius is about 0.4 of its atom's shortest bond.", "A label such as Ni1 counts that element's sites, in the structure's order.", "The values with spin–orbit coupling rest on a further run, with no atom moved and the spins started along c. All the others leave it out.", "Moments that are too large can reverse the polarisation's sign, as they do in iron.", "In our tests r²SCAN made most magnetic metals' net moments too large, a few by over half. A weak moment can be several times too large, and even a large one may not be real."], "caution": "Some of these results are doubtful; see the notes after them.", "structure": {"cell": {"a": 4.779, "c": 23.437}, "sites": [["Sc", "3a", 0, 0, 0], ["Hf", "6c", 0, 0, 0.1382], ["Ni", "3b", 0, 0, 0.5], ["Ni", "6c", 0, 0, 0.3339], ["Ni", "18h", 0.1644, 0.8356, 0.2489]], "relaxed_in": "r²SCAN", "starting_structure": "a calculated one from the Alexandria database"}, "values": {"magnetic_order": "ferromagnetic", "kind_of_order_is_decided_in_this_method": false, "net_moment_μB_per_formula_unit": 0.7, "magnetisation_T": 0.053, "site_moments_μB": {"Sc": -0.04, "Hf": -0.03, "Ni1": 0.09, "Ni2": 0.13, "Ni3": 0.12}, "spin_polarisation_at_fermi_level_percent": -45, "with_spin_orbit": {"net_spin_moment_μB_per_formula_unit": 0.65}, "without_it_on_the_same_k_points": {"net_spin_moment_μB_per_formula_unit": 0.69}, "list_of_orders": [{"order": "parallel spins", "energy_meV_per_magnetic_atom": 0}, {"order": "no moments", "energy_meV_per_magnetic_atom": 1.0}]}, "ground_state": {"method": "r²SCAN", "program": "dft", "energy_above_hull_meV_per_atom": 62}, "notes_on_the_results": {"notes": ["By their coarse meshes of k-points, the list's energies can be several meV off.", "The polarisation is averaged over about 0.1 eV, and is negative since it favours the minority spin.", "Another structure of this formula, one built by analogy in space group R-3m too but with its atoms arranged differently, lies 52 meV per atom below the crystal.", "The magnetic order is undecided, since the lowest states are too close to rank with confidence. One of them has no moments, and the values are for another. DFT often gives a metal weak moments that the real one lacks, so this one's may not be real.", "This is the lowest state found from 11 collinear starts. The list's distances and energies, per Ni, are from rougher runs with fewer k-points, on the structure relaxed from parallel spins. With the two compared states relaxed and with the full k-points, the best other state lies 0.8 meV per Ni higher."]}}